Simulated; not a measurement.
{"formula": "BaPt3GaSi", "space_group": "Cmcm", "property": "electric field gradients and quadrupole couplings", "method": {"name": "r²SCAN", "program": "dft", "known_error": "These runs use's own PAW data, which differ from the ground state's."}, "notes": ["The gradients are for atoms at rest. Vzz is the tensor's principal value of largest size. A coupling is the size of eQVzz/h, for the isotope's tabulated quadrupole moment Q (Stone, IAEA, INDC(NDS)-0833, 2021). A site's number counts its element's sites in the structure's order.", "Spin–orbit coupling is left out, which can move the gradients at and beside Pt. In our tests it moved some heavy elements' by next to nothing, and Bi's in Bi₂Se₃ by over half."], "caution": "Some of these results are doubtful; see the notes after them.", "values": {"sites": {"Ba": {"Vzz_1e21_V_per_m2": 3.3, "asymmetry": 0.43, "isotope": "137Ba", "quadrupole_coupling_size_MHz": 18.8, "highest_NQR_line_MHz": 9.7}, "Pt1": {"Vzz_1e21_V_per_m2": -62.2, "asymmetry": 0.1, "Vzz_axis": "along b (along its bonds to Ga and Si)"}, "Pt2": {"Vzz_1e21_V_per_m2": 16.7, "asymmetry": 0.85, "Vzz_axis": "at 58° to its shortest bond (to Si)"}, "Ga": {"Vzz_1e21_V_per_m2": -7.1, "asymmetry": 0.73, "isotope": "69Ga", "quadrupole_coupling_size_MHz": 29.4, "highest_NQR_line_MHz": 15.9}, "Si": {"Vzz_1e21_V_per_m2": -2.37, "asymmetry": 0.71}}}, "structure": {"cell": {"a": 5.818, "b": 14.162, "c": 6.445}, "sites": [["Ba", "4c", 0, 0.2503, 0.25], ["Pt", "4c", 0, 0.7347, 0.25], ["Pt", "8e", 0.2523, 0, 0], ["Ga", "4c", 0, 0.9092, 0.25], ["Si", "4c", 0, 0.5707, 0.25]], "relaxed_in": "r²SCAN", "starting_structure": "a calculated one from the Alexandria database"}, "ground_state": {"method": "r²SCAN", "program": "dft", "energy_above_hull_meV_per_atom": 77, "magnetic_order": "none"}, "notes_on_the_results": {"notes": ["By Löwdin's projections in the DFT code, Pt1's d orbitals hold 9.15 electrons, and dxy + dx²−y² − (dxz + dyz)/2 − dz² is +0.17, with z along the axis of Vzz; Pt2's d orbitals hold 9.01 electrons, and dxy + dx²−y² − (dxz + dyz)/2 − dz² is −0.17, with z along the axis of Vzz. These counts move charge from anions to cations, so they compare only between sites with like neighbours, and to about 0.03 electron. A positive imbalance makes Vzz more positive, but uneven p orbitals, which aren't counted, often outweigh it.", "The gradient at Pt1 and Pt2 is what is left of large parts that cancel.", "At Ba, Ga and Si, a coarser mesh of k-points may change the gradient by up to a quarter, or by 0.04 × 10²¹ V/m² where it is small.", "We haven't compared a gradient at Pt1 and Pt2 with measurement, so the known error doesn't cover it.", "Where the asymmetry is near 1, Vzz's sign and axis say little."]}, "run_times": {"this_property": ["r²SCAN single point with electric field gradients (12 atoms, 768 k-points): 3.7 min on 4 vCPUs (Intel Xeon).", "r²SCAN single point with electric field gradients on a coarser k-mesh as a check (12 atoms, 320 k-points): 57 s on 4 vCPUs (Intel Xeon).", "r²SCAN single point (12 atoms, 320 k-points): 46 s on 4 vCPUs (Intel Xeon).", "Together these used 22 vCPU-minutes."]}}